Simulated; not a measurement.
{"formula": "CuCrSnS4", "space_group": "Imma", "property": "relaxed structure and formation energy", "method": {"name": "r²SCAN", "program": "dft", "known_error": "On compounds other than oxides and halides in our tests, it missed measured formation enthalpies by 0.06 eV per atom and volumes by 1.6% on average. Its competing phases and elements may have used one too. Put on one zero, their energies agreed within 0.13 meV per atom in nine of ten, but about one magnetic run in fifty ended in another state."}, "notes": ["A learned potential took the relaxation's first steps, and DFT finished it. No distortion of lower symmetry was looked for, except any that an order of spins or orbitals brings, so the crystal may be unstable against one.", "The values with spin–orbit coupling rest on a further run, with no atom moved and the spins started along c. All the others leave it out.", "The hull is built from a list of measured and predicted phases of these elements, in the same method. Most of those were relaxed by a learned potential and then loosely by DFT, which in a few left the potential's cell as it was.", "In our tests the cohesive energies of 22 transition metals missed by 0.4 eV per atom on average, and a compound carries its elements' errors in proportion.", "A label such as S1 counts that element's sites, in the structure's order.", "Our list of phases has no other structure of this formula, so none was compared.", "The relaxed crystal is itself among the listed phases, one from the Materials Project.", "Its gap is called direct or indirect in the zone of the magnetic cell, which is twice as large as the crystal's primitive cell and folds its bands.", "r²SCAN can choose the wrong magnetic order, or give one to a crystal that really has none."], "caution": "Some of these results are doubtful; see the notes after them.", "structure": {"cell": {"a": 7.147, "b": 7.283, "c": 10.155}, "sites": [["Cu", "4e", 0, 0.25, 0.6331], ["Cr", "4c", 0.25, 0.25, 0.25], ["Sn", "4a", 0, 0, 0], ["S", "8h", 0, 0.0213, 0.25], ["S", "8i", 0.2487, 0.25, 0.4891]], "relaxed_in": "r²SCAN", "before_relaxation": {"source": "a calculated one from the Materials Project", "space_group": "Imma", "cell": {"a": 7.199, "b": 7.323, "c": 10.232}, "sites": [["Cu", "4e", 0, 0.25, 0.6295], ["Cr", "4c", 0.25, 0.25, 0.25], ["Sn", "4a", 0, 0, 0], ["S", "8h", 0, 0.0233, 0.2514], ["S", "8i", 0.2478, 0.25, 0.4869]]}}, "values": {"formation_energy_eV_per_atom": -0.723, "energy_above_hull_meV_per_atom": 0, "cohesive_energy_eV_per_atom": 3.93, "band_gap_eV": 0.7, "gap_is_direct": true, "least_direct_gap_eV": 0.7, "density_g_per_cm3": 4.55, "volume_Å3_per_atom": 18.88, "magnetic_order": "antiferromagnetic", "kind_of_order_is_decided_in_this_method": true, "net_moment_μB_per_formula_unit": 0.0, "formation_energy_with_spin_orbit_eV_per_atom": -0.721, "band_gap_with_spin_orbit_eV": 0.7, "dimensions_of_bonding": 3, "is_polar": false, "nearest_neighbours_Å": {"Cu–S": 2.3, "Cr–S": 2.43, "Sn–S": 2.54}, "neighbours": {"Cu": "4 S at 2.30 Å [CuS₄ tetrahedron, angles 101 to 118°]", "Cr": "6 S (2 at 2.43 and 4 at 2.44 Å) [CrS₆ octahedron, angles 86 to 94°]", "Sn": "6 S (2 at 2.54 and 4 at 2.56 Å) [SnS₆ octahedron, angles 85 to 95°]", "S1": "1 Cu at 2.30 Å, 2 Cr at 2.44 Å and 1 Sn at 2.54 Å", "S2": "1 Cu at 2.30 Å, 1 Cr at 2.43 Å and 2 Sn at 2.56 Å"}, "shortest_distances_of_other_pairs_Å": {"Cr–Cr": 3.57, "Cr–Sn": 3.6, "Sn–Sn": 3.64}, "lowest_mixture_of_other_formulas": [{"formula": "Cu2Cr3SnS8", "space_group": "R-3m", "share_of_atoms": 0.667, "formation_energy_eV_per_atom": -0.8, "structure_is_by_analogy": true}, {"formula": "Sn2S3", "space_group": "Pnma", "share_of_atoms": 0.159, "formation_energy_eV_per_atom": -0.491, "structure_is_from": "the Materials Project"}, {"formula": "Cu3SnS4", "space_group": "I-42m", "share_of_atoms": 0.127, "formation_energy_eV_per_atom": -0.435, "structure_is_from": "Alexandria"}, {"formula": "SnS2", "space_group": "P-3m1", "share_of_atoms": 0.048, "formation_energy_eV_per_atom": -0.492, "structure_is_from": "the Materials Project"}], "energy_above_that_mixture_meV_per_atom": -33}, "measured": ["Measured on CuSnCrS4 (cubic, Fd-3m): band gap 0.9 eV.", "Measured on CuSnCrS4 (cubic, Fd-3m): density 4.587 g/cm³ (calculated from lattice parameter).", "Measured on CuSnCrS4 (cubic, Fd-3m): density 4.51 g/cm³.", "Measured on CuCrSnS4 (spinel, Fd-3m): density 4.587 g/cm³ (X-ray density)."], "notes_on_the_results": {"notes": ["Through its 4 S, Cu shares corners with 6 Cr and 6 Sn. Through its 6 S, Cr shares edges with 2 Cr and 4 Sn, and corners with 6 Cu. Through its 6 S, Sn shares edges with 4 Cr and 2 Sn, and corners with 6 Cu.", "The formation energy is relative to fcc Cu, antiferromagnetic bcc Cr, grey Sn and orthorhombic S₈.", "Without a U, the gap in r²SCAN of a compound with moments on an open d shell can be several times too narrow."]}, "run_times": {"relaxation_and_ground_state": ["The learned potential PET-OMat, first guess at the structure, which DFT may not use (14 atoms): 7 s on 4 vCPUs (Intel Xeon).", "r²SCAN single point, 5 runs (14 atoms): from 10 s (4×4×4 k-mesh, light settings) to 16 s (4×4×4 k-mesh, spin-polarised, light settings) on 4 vCPUs (AMD EPYC), summing to 66 s.", "r²SCAN single point, 9 runs (spin-polarised): from 9 s (14 atoms, 144 k-points) to 65 s (56 atoms, 16 k-points, light settings) on 16 vCPUs, summing to 2.7 min.", "r²SCAN relaxation, 2 runs (spin-polarised): 17 s (14 atoms, 4×4×4 k-mesh, 6 steps) and 19 s (28 atoms, 72 k-points, 4 steps) on 16 vCPUs (AMD EPYC).", "r²SCAN single point with band energies, 3 runs (28 atoms, spin-polarised): from 16 s (24 k-points, bands at 12 k-points) to 44 s (72 k-points, bands at 70 k-points) on 16 vCPUs (AMD EPYC), summing to 77 s.", "r²SCAN+SOC single point with band energies (28 atoms, 24 k-points, bands at 12 k-points): 3.8 min on 16 vCPUs (AMD EPYC).", "Together these used 2.3 vCPU-hours."]}}